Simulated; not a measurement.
{"formula": "Li3Ba6I14", "space_group": "P3", "property": "relaxed structure and formation energy", "method": {"name": "r²SCAN+rVV10", "program": "our DFT code"}, "notes": ["A learned potential took the relaxation's first steps, and DFT finished it. No distortion of lower symmetry was looked for, except any that an order of spins or orbitals brings, so the crystal may be unstable against one.", "The values with spin–orbit coupling rest on a further run, with no atom moved. All the others leave it out. In our tests on six compounds, our DFT code and VASP differed by 0.01 eV per atom on average in the coupling's effect on the formation energy.", "The hull is built from a list of measured and predicted phases of these elements, in the same method. Most of those were relaxed by a learned potential and then loosely by DFT, which in a few left the potential's cell as it was.", "The states at the Fermi level are averaged over about 0.1 eV.", "A label such as Li1 counts that element's sites, in the structure's order.", "The formation energy is relative to bcc Li, bcc Ba and solid I₂.", "Our list of phases has no other structure of this formula, so none was compared."], "caution": "Some of these results are doubtful; see the notes after them.", "values": {"formation_energy_eV_per_atom": -1.846, "energy_above_hull_meV_per_atom": 31, "cohesive_energy_eV_per_atom": 3.52, "band_gap_eV": 0.0, "states_at_fermi_level_per_eV_per_atom": 0.22, "unenhanced_sommerfeld_coefficient_mJ_per_K2_per_mol_of_atoms": 0.51, "density_g_per_cm3": 4.8, "volume_Å3_per_atom": 39.44, "magnetic_order": "none", "formation_energy_with_spin_orbit_eV_per_atom": -1.83, "band_gap_with_spin_orbit_eV": 0.0, "states_at_fermi_level_with_spin_orbit_per_eV_per_atom": 0.22, "dimensions_of_bonding": 3, "is_polar": true, "nearest_neighbours_Å": {"Li–I": 2.65, "Ba–I": 3.47}, "neighbours": {"Li1 and Li2": "4 I at 2.65 to 2.72 Å [LiI₄ tetrahedron]", "Li3": "6 I (3 at 3.07 and 3 at 3.08 Å) [LiI₆ octahedron, angles 86 to 94°]", "Ba1 and Ba2": "8 I at 3.47 to 3.77 Å", "I1, I2, I3 and I4": "1 Li at 2.65 to 2.72 Å and 3 Ba at 3.47 to 3.55 Å", "I5 and I6": "1 Li at 3.07 to 3.08 Å and 4 Ba at 3.50 to 3.77 Å"}, "lowest_mixture_of_other_formulas": [{"formula": "BaI2", "space_group": "Pnma", "share_of_atoms": 0.783, "formation_energy_eV_per_atom": -2.096, "structure_is_from": "the Materials Project"}, {"formula": "LiI", "space_group": "Fm-3m", "share_of_atoms": 0.174, "formation_energy_eV_per_atom": -1.365, "structure_is_from": "the Materials Project"}, {"formula": "Li", "share_of_atoms": 0.043}], "energy_above_that_mixture_meV_per_atom": 31}, "structure": {"cell": {"a": 12.366, "c": 6.85}, "sites": [["Li", "1a", 0, 0, 0], ["Li", "1b", "1/3", "2/3", 0.4947], ["Li", "1c", "2/3", "1/3", 0.1503], ["Ba", "3d", 0.0355, 0.4658, 0.9011], ["Ba", "3d", 0.2978, 0.1988, 0.4069], ["I", "1a", 0, 0, 0.613], ["I", "1b", "1/3", "2/3", 0.1082], ["I", "3d", 0.0817, 0.2355, 0.1319], ["I", "3d", 0.178, 0.7464, 0.6292], ["I", "3d", 0.428, 0.2487, 0.9064], ["I", "3d", 0.5141, 0.0946, 0.3904]], "relaxed_in": "r²SCAN+rVV10", "before_relaxation": {"source": "a calculated one from the Alexandria database", "space_group": "P3", "cell": {"a": 12.575, "c": 6.994}, "sites": [["Li", "1a", 0, 0, 0], ["Li", "1b", "1/3", "2/3", 0.4966], ["Li", "1c", "2/3", "1/3", 0.1497], ["Ba", "3d", 0.0355, 0.463, 0.9054], ["Ba", "3d", 0.2982, 0.2014, 0.409], ["I", "1a", 0, 0, 0.6149], ["I", "1b", "1/3", "2/3", 0.1116], ["I", "3d", 0.0777, 0.2322, 0.1394], ["I", "3d", 0.1765, 0.7416, 0.6369], ["I", "3d", 0.4299, 0.2508, 0.9103], ["I", "3d", 0.5145, 0.0972, 0.3879]]}}, "notes_on_the_results": {"notes": ["Through their 4 I, Li1 and Li2 each share edges with 3 Ba, and corners with 6 Ba. Through its 6 I, Li3 shares faces with 6 Ba, and corners with 6 Ba. Through its 8 I, each Ba shares faces with 1 Li and 2 Ba, edges with 1 Li and 4 Ba, and corners with 3 Li and 6 Ba.", "The relaxed crystal is itself among the listed phases, one from Alexandria.", "No moments survive from a start with parallel spins.", "Its Fermi level lies about 0.3 eV above a gap of about 3.6 eV, with 1 electron between them for every 23 atoms. A functional without exact exchange, or a high symmetry, can spread out a carrier that the real crystal traps.", "In our runs, under 1% of the halogen-rich crystals that began from a measured structure were metals without moments. So the real crystal may distort, split its valences or take moments, and have a gap, though HSE06 seldom opened one in such a metal's own structure."], "on_the_method": {"known_error": "On compounds with a large volume per atom in our tests, it missed measured formation enthalpies by 0.06 eV per atom and volumes by 1.7% on average. Its competing phases and elements may have used any of our builds. Put on one zero, their energies agreed within 0.13 meV per atom in nine of ten, but about one magnetic run in fifty ended in another state."}}, "run_times": {"relaxation_and_ground_state": ["The learned potential PET-MAD, first guess at the structure, which DFT may not use (23 atoms): 8 s on 4 vCPUs (AMD EPYC).", "Our DFT code, r²SCAN+rVV10 single point, 3 runs (23 atoms): from 16 s (36 k-points, light settings) to 50 s (16 k-points, spin-polarised) on 16 vCPUs (Intel Xeon), summing to 1.8 min.", "Our DFT code, r²SCAN+rVV10 relaxation, 2 runs (23 atoms): 41 s (128 k-points, 2 steps) and 57 s (45 k-points, 6 steps) on 16 vCPUs (Intel Xeon).", "Our DFT code, r²SCAN+rVV10 single point with band energies (23 atoms, 72 k-points, bands at 62 k-points): 5 s on one H100 GPU.", "Our DFT code, r²SCAN+rVV10 single point with density of states (23 atoms, 24 k-points, 192-point k-mesh for the density of states): 41 s on 16 vCPUs (Intel Xeon).", "Our DFT code, r²SCAN+rVV10+SOC single point with density of states (23 atoms, 24 k-points, 192-point k-mesh for the density of states): 2.8 min on 16 vCPUs (Intel Xeon).", "Together these used 1.8 vCPU-hours and 5 s of an H100."]}}